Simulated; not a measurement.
{"title": "Selective deposition: a molecule's loss from a full layer of EtOH [ethanol] on bare Pt(111), by H₂ [hydrogen]", "notation": "A star marks what is bound to the surface. Where an atom or a bond is called the face's, it may be the layer's.", "scope": "Only a few sorts of loss were searched, and “the by-product” is whatever leaves the layer. The co-reactant has to react within the layer. Any that splits elsewhere on the metal and diffuses in is left out. No other isomer of what leaves was searched.", "series": [{"series": "Selective deposition: a molecule's loss from a layer of EtOH [ethanol] on each surface, by H₂ [hydrogen]", "what_changes": "the surface"}, {"series": "Selective deposition: a molecule's loss from a layer of each inhibitor on bare Pt(111), by H₂ [hydrogen]", "what_changes": "the inhibitor"}, {"series": "Selective deposition: a molecule's loss from a layer of EtOH [ethanol] on bare Pt(111), by each co-reactant", "what_changes": "the co-reactant"}], "method": {"slab": "The slab was cut from the bulk crystal, with 4 atomic layers. The lowest 2 are held at the bulk's places. Its pattern was then repeated in a wider cell. It carries a layer of C₂H₅O from EtOH, held by C–Pt bonds (EtOH → C₂H₅O* + ½ H₂), with 7 in the cell, or 4.2 per nm². Learned potentials proposed that packing, and it's full by our own criterion. For each sort of loss up to three molecules were tried, from the half that the potential finds better held (or the nearest pairs, for a disulfide), and the easiest is given. A weaker one may go sooner, and the last ones later. For this record DFT relaxed all but the 50 held atoms of the slab's 156 (Pt₁₀₀C₁₄H₃₅O₇), in a periodic cell of 13.88 by 13.88 Å at 120° (1.67 nm²) that is 27.5 Å high.", "dft": "Plane-wave PAW DFT, with a cutoff of 570 eV (around which the plane waves fade out), a 2×2 mesh of k-points shifted from Γ by 0.5 and 0.5 of a step, Gaussian smearing of 0.2 eV and a dipole correction. Each gas is one molecule in a box, at the same cutoff. Structures were converged on r²SCAN+rVV10's own forces, to 0.03 eV/Å unless a doubt says otherwise, by our optimiser, in which a learned potential only chooses the next point. Each energy is then a single point with a search for lower electronic states, magnetic ones included. The values in optB88-vdW, rev-vdW-DF2 and RPBE are such single points on r²SCAN+rVV10's structures, and not those methods' own minima or saddles. RPBE has no dispersion term, so can put a state that dispersion binds, as it does a large adsorbed molecule, far too high.", "search_for_poses": "The bound state is the lowest unreacted one that the searches for reactions met, so only places near the reacting sites were tried.", "search_for_reactions": "The sorts of reaction were chosen by rule, from the molecule's groups and the face's sites. Each was searched with the potential PET-MAD (PET-MAD-S 1.6, learned from r²SCAN without spin), with D3(BJ) added, from many docked starts at a few sites of each kind, by climbing from half-made bonds and by driving them. DFT followed the likeliest paths of the likeliest sorts, going by their tops and by how firmly their products are held. A product is its own path's, and a lower one may lie at another site. A saddle has a negative curvature in DFT, and was followed down on both sides. No barrier was searched for between the gas, the bound state and a path's own start. A lower path, or another reaction altogether, may exist.", "warnings": "The optimiser's points go through the program's interface for dynamics, which can warn of a trajectory's energy whenever the search jumps to an unrelated structure. A real change of electronic state at a given structure shows against its single point, and is then listed as a doubt.", "states": "All of these are r²SCAN+rVV10's, unless a key names another method. An atom's number is its place in the cell, and a bonded neighbour is any atom within about 1.3 times the sum of the covalent radii, which at a saddle can be a mere contact. Energies count from the surface before the step, with any arriving gas far away. An imaginary wavenumber is from DFT's curvature along a direction that the optimiser's model gave, so its size is a lower limit. Where a molecule has no bound empty level, its LUMO is a state of its box. The dipole is the whole cell's, and is positive where its positive end is on top. Lists of vibrations hold the other atoms still, and so can give a smaller imaginary one. Positions are those of the molecule and the atoms that hold it, with the vacuum along +z."}, "known_errors": ["This method's transition states missed our check against measurements: r²SCAN+rVV10 put 18 of 19, mostly of small molecules on silicon and metals, lower against the gas than experiments do, and was off by 0.38 eV on average (76% of their mean size, or 3.7 decades in a rate at 250 °C), and rev-vdW-DF2 by 0.30 eV (59%). A second check judged r²SCAN+rVV10's mean errors by pass marks that we fixed beforehand. Its measurements are mostly of small molecules, and its desorptions mostly of weakly bound ones, near 200 K. The 55 free-energy barriers to desorption from metals were 22% off, mostly too high, which passes, but is no better than guessing one value for all (rev-vdW-DF2 was 30% off, mostly too low, and misses). Without Au and Ag r²SCAN+rVV10's error is 32%, which would miss. The 31 on bare oxides and graphite were 18% off, which passes (rev-vdW-DF2 was 29% off, and misses). The 20 prefactors of desorption were 1.5 decades off, mostly too high, which only just passes, but is no better than guessing one value for all. The 16 free-energy barriers to a first reaction on metals were 26% off, mostly too low, which misses (rev-vdW-DF2 was 26% off, mostly too low, and misses). The 14 free-energy barriers to a layer's decomposition on metals were 51% off, mostly too high, which misses, and is no better than guessing one value for all (rev-vdW-DF2 was 50% off, and misses). The worst was four times too high, in a perfect layer that left its fragments no free site, and 3 more layers gave no value. The 10 chances that a precursor reacts at a collision were 4.2 decades off, too high in 8, which misses, and is no better than guessing one value for all (rev-vdW-DF2 was 4.0 decades off, too high in 8, and misses). About half of those references are our estimates from the dose that saturates a face, whereas the calculation is for its best site. The 12 chances that H₂ or CH₄ reacts at a collision with a metal were 1.6 decades off, too high in 12, which passes (rev-vdW-DF2 was 1.0 decades off, too high in 10, and passes). The 43 full layers' densities were 27% off, which misses. On metals the outcome was right for 42 of 43 molecules that react on heating, and 18 of 27 that leave whole, which misses. Another 5 of its slowest cases hadn't ended. No rate was checked for a precursor of Mo, Ru or Hf, on a native oxide, or for any precursor on a layer.", "Outside the rates, energies are electronic ones, extrapolated to no smearing, with no zero-point, thermal or entropy terms and no spin–orbit coupling. They hold for this slab and coverage, and the slab's size wasn't varied for this case.", "The layer is one small, perfect patch, and its neighbours' rearranging adds noise to every energy. A molecule beside a gap, a step or an earlier loss may go much sooner. One that has made further bonds to the face or to its neighbours, which this layer leaves out, may go much later.", "These are calculated steps on ideal slabs, and no forecast of whether or where a film grows, even where the methods agree. A rule that we built on such steps called 22 of 50 published cases of selective deposition rightly (44%), where always saying “no selectivity” gets 25."], "doubts": ["Some of these results are doubtful; see the notes after them."], "binding": {"value": {"quantity": "adsorption energy, which is negative where it binds. With its sign turned it's the barrier to desorption, if none lies in the way of adsorption", "eV": {"r²SCAN+rVV10": -0.06, "optB88-vdW": -0.1, "rev-vdW-DF2": -0.07, "RPBE": 0.0}, "agreement": "The slab's 3 methods with dispersion agree on the sign, and span 0.04 eV, about a value near zero."}, "held_by": "no bond or hydrogen bond, going by distances", "shortest_distances_Å": {"its H to the face's O": 2.69}, "states": {"the surface alone": {"bonded_neighbours_Å": {"O135": "H140 0.97, C134 1.39", "H137": "C133 1.10"}, "bader_charges_e": {"O135": -1.12, "H137": 0.01}, "work_function_eV": 4.47, "dipole_e_Å": 1.24}, "the free molecule": {"bonded_neighbours_Å": {"H157": "H158 0.74", "H158": "H157 0.74"}, "bader_charges_e": {"H157": 0.0, "H158": 0.0}, "homo_lumo_gap_eV": {"r²SCAN+rVV10": 10.91}}, "the bound molecule": {"bonded_neighbours_Å": {"O135": "H140 0.97, C134 1.39", "H137": "C133 1.10", "H157": "H158 0.74", "H158": "H157 0.74"}, "bader_charges_e": {"O135": -1.12, "H137": 0.01, "H157": -0.02, "H158": 0.02, "sum over the atoms from the gas": 0.0}, "work_function_eV": 4.5, "dipole_e_Å": 1.21}}, "vibrations": {"method": "r²SCAN+rVV10, harmonic, with imaginary wavenumbers written as negative", "moving_atoms": "H2", "zero_point_energy_less_the_reactants_eV": 0.05, "wavenumbers_per_cm": [4383, 265, 214, 148, 95, 80]}, "positions_Å": "C133 -1.53 7.56 15.75; C134 -1.40 8.91 15.09; O135 -0.27 9.54 15.58; H137 -1.58 7.70 16.84; H140 -0.23 10.44 15.22; H157 1.47 7.76 17.92; H158 1.01 8.20 17.54"}, "reactions": [{"sort": "the group's replacement by the co-reactant", "equation": "C₂H₅O* + H₂ → EtOH + H*", "reacting_bonds": {"where_the_path's_search_began": "at a Pt atom bonded to one C and nine Pt, for the second molecule that was tried", "bonds_to_form": ["H158–C134"], "bonds_to_break": ["H157–H158"], "pairs_that_the_search_drew_together": ["H157–Pt86"], "bonds_free_to_break_or_stay": ["C134–Pt86"]}, "outcome": "Two saddles were found on the path.", "doubts": ["Some of these results are doubtful; see the notes after them."], "values": [{"quantity": "barrier, from the bound molecule to the highest saddle", "eV": {"optB88-vdW": 0.39, "rev-vdW-DF2": 0.35, "RPBE": 0.59}}, {"quantity": "energy of the highest saddle, from the reactants apart", "eV": {"optB88-vdW": 0.29, "rev-vdW-DF2": 0.28, "RPBE": 0.59}}, {"quantity": "largest rise to a saddle on the path itself, between the two states that give it in r²SCAN+rVV10", "definition": "The energy of saddle 2 less that of intermediate 2. It's the path's largest rise from a minimum to a later saddle.", "eV": {"r²SCAN+rVV10": 0.77, "optB88-vdW": 0.68, "rev-vdW-DF2": 0.67, "RPBE": 0.59}, "agreement": "The slab's 3 methods with dispersion span 0.10 eV, or 13% of r²SCAN+rVV10's value."}, {"quantity": "reaction energy with all the products on the surface, from the reactants apart", "eV": {"r²SCAN+rVV10": -0.61, "optB88-vdW": -0.54, "rev-vdW-DF2": -0.53, "RPBE": -0.57}, "agreement": "The slab's 3 methods with dispersion agree on the sign, and span 0.08 eV, or 13% of r²SCAN+rVV10's value. RPBE, without dispersion, has the same sign as r²SCAN+rVV10."}, {"quantity": "reaction energy with the by-product in the gas, from the reactants apart", "eV": {"r²SCAN+rVV10": 0.05, "optB88-vdW": 0.15, "rev-vdW-DF2": 0.03, "RPBE": -0.84}, "agreement": "The slab's 3 methods with dispersion agree on the sign, and span 0.12 eV, about a value near zero. RPBE, without dispersion, has the opposite sign to r²SCAN+rVV10."}, {"quantity": "desorption energy of the by-product, which includes the surface's relaxation afterwards, with no barrier searched for", "eV": {"r²SCAN+rVV10": 0.67, "optB88-vdW": 0.68, "rev-vdW-DF2": 0.57, "RPBE": -0.26}, "agreement": "The slab's 3 methods with dispersion agree on the sign, and span 0.11 eV, or 16% of r²SCAN+rVV10's value. RPBE, without dispersion, has the opposite sign to r²SCAN+rVV10."}], "notes": ["Where two minima follow each other on the path, the saddle between them wasn't located. They can differ in conformation or in bonding."], "states": [{"state": "the path's start", "is": "a minimum", "energy_eV": -0.06, "lengths_Å": {"H158–C134": 3.51, "H157–H158": 0.74, "H157–Pt86": 5.77, "C134–Pt86": 2.09}, "bonded_neighbours_Å": {"Pt86": "C134 2.09, 9 Pt at 2.78 to 2.95", "C134": "H139 1.10, O135 1.39, C133 1.50, Pt86 2.09", "H157": "H158 0.74", "H158": "H157 0.74"}, "bader_charges_e": {"Pt86": 0.06, "C134": 0.53, "H157": -0.02, "H158": 0.02, "sum over the atoms from the gas": 0.0}, "work_function_eV": 4.5, "dipole_e_Å": 1.21}, {"state": "saddle 1", "is": "a saddle", "lengths_Å": {"H158–C134": 2.76, "H157–H158": 0.75, "H157–Pt86": 3.85, "C134–Pt86": 2.1}, "angles_deg": {"H157–H158–C134": 141, "Pt86–C134–H158": 91}, "imaginary_wavenumber_per_cm": 139, "bonded_neighbours_Å": {"Pt86": "C134 2.10, 9 Pt at 2.78 to 2.96", "C134": "H139 1.10, O135 1.39, C133 1.51, Pt86 2.10", "H157": "H158 0.75", "H158": "H157 0.75"}, "bader_charges_e": {"Pt86": 0.05, "C134": 0.53, "H157": -0.03, "H158": 0.04}, "work_function_eV": 4.49, "dipole_e_Å": 1.23}, {"state": "intermediate 1", "is": "a minimum", "energy_eV": -0.68, "lengths_Å": {"H158–C134": 2.78, "H157–H158": 2.11, "H157–Pt86": 4.32, "C134–Pt86": 2.1}, "other_bonds_since_the_reactants": "Pt78–H157, Pt91–H157, Pt91–H158 and Pt95–H157 formed"}, {"state": "intermediate 2", "is": "a minimum", "energy_eV": -0.74, "lengths_Å": {"H158–C134": 2.6, "H157–H158": 2.09, "H157–Pt86": 3.41, "C134–Pt86": 2.11}, "bonded_neighbours_Å": {"Pt86": "H158 1.87, C134 2.11, 9 Pt at 2.73 to 3.01", "C134": "H139 1.10, O135 1.38, C133 1.51, Pt86 2.11", "H157": "Pt91 1.54", "H158": "Pt76 1.79, Pt91 1.82, Pt86 1.87"}, "bader_charges_e": {"Pt86": 0.09, "C134": 0.54, "H157": 0.04, "H158": -0.05}, "work_function_eV": 4.45, "dipole_e_Å": 1.26, "other_bonds_since_the_reactants": "Pt76–H158, Pt86–H158, Pt91–H157 and Pt91–H158 formed"}, {"state": "saddle 2", "is": "a saddle", "energy_eV": 0.03, "lengths_Å": {"H158–C134": 1.58, "H157–H158": 2.41, "H157–Pt86": 3.24, "C134–Pt86": 2.38}, "angles_deg": {"H157–H158–C134": 101, "Pt86–C134–H158": 42}, "imaginary_wavenumber_per_cm": 850, "bonded_neighbours_Å": {"Pt86": "H158 1.60, C134 2.38, 9 Pt at 2.78 to 2.88", "C134": "H139 1.09, O135 1.36, C133 1.51, Pt86 2.38", "H157": "Pt91 1.54", "H158": "Pt86 1.60"}, "bader_charges_e": {"Pt86": 0.01, "C134": 0.57, "H157": 0.02, "H158": 0.05}, "work_function_eV": 4.39, "dipole_e_Å": 1.32, "other_bonds_since_the_reactants": "Pt91–H157 formed"}, {"state": "the path's end", "is": "a minimum", "energy_eV": -0.61, "lengths_Å": {"H158–C134": 1.12, "H157–H158": 2.71, "H157–Pt86": 3.13, "C134–Pt86": 3.39}, "bonded_neighbours_Å": {"Pt86": "9 Pt at 2.76 to 2.80", "C134": "H139 1.10, H158 1.12, O135 1.41, C133 1.51", "H157": "Pt91 1.54", "H158": "C134 1.12"}, "bader_charges_e": {"Pt86": -0.05, "C134": 0.56, "H157": 0.04, "H158": -0.01}, "work_function_eV": 4.57, "dipole_e_Å": 1.15, "other_bonds_since_the_reactants": "Pt91–H157 formed"}, {"state": "the surface after the step", "is": "a minimum", "lengths_Å": {"H157–Pt86": 3.09}, "bonded_neighbours_Å": {"Pt86": "9 Pt at 2.76 to 2.79", "H157": "Pt91 1.54"}, "bader_charges_e": {"Pt86": -0.06, "H157": 0.01}, "work_function_eV": 4.53, "dipole_e_Å": 1.19, "other_bonds_since_the_reactants": "Pt91–H157 formed"}, {"state": "the leaving gas", "is": "a molecule of C₂H₆O", "lengths_Å": {"H158–C134": 1.1}, "bonded_neighbours_Å": {"C134": "H139 1.10, H158 1.10, O135 1.43, C133 1.51", "H158": "C134 1.10"}, "bader_charges_e": {"C134": 0.57, "H158": -0.02}, "homo_lumo_gap_eV": {"r²SCAN+rVV10": 6.34}}], "vibrations_at_its_top": {"method": "r²SCAN+rVV10, harmonic, with imaginary wavenumbers written as negative", "moving_atoms": "C2H7O", "zero_point_energy_less_the_reactants_eV": 0.1, "wavenumbers_per_cm": [4317, 3614, 3098, 3064, 2988, 2906, 1457, 1441, 1389, 1355, 1243, 1191, 1088, 1014, 932, 892, 559, 510, 477, 462, 436, 387, 263, 247, 233, 218, 118, 88, 70, -157]}, "positions_Å": {"saddle 1": "Pt86 -1.39 8.83 13.02; C133 -1.63 7.68 15.81; C134 -1.77 8.99 15.08; O135 -0.95 9.93 15.68; H136 -2.34 6.95 15.41; H137 -1.84 7.84 16.88; H138 -0.63 7.27 15.72; H139 -2.82 9.33 15.05; H140 -1.04 10.78 15.22; H157 1.55 8.56 15.49; H158 0.94 8.97 15.61", "the surface after the step": "Pt86 -1.38 8.83 12.77; Pt91 1.38 8.83 12.91; H157 1.23 8.87 14.44"}, "notes_on_the_results": {"doubts": ["At saddle 1 none of the step's own bonds is clearly forming or breaking: each is either well beyond a bond's length or little changed by the unstable mode, in which H157 moves most. So it's either a very loose saddle or that of another motion on the way, such as a group's turning. Values that rest on it are this path's, and a better path may lie lower."]}}], "rates": {"about": "Rates are by transition-state theory, from each named method's energies on r²SCAN+rVV10's structures, with a value for each temperature. The spread is the range of the methods' logarithms. rev-vdW-DF2 and optB88-vdW are close kin, so their agreement shows little. Gases are ideal, with their translation, rigid rotation, symmetry number and spin. Calculated vibrations are r²SCAN+rVV10's harmonic ones, of the whole molecule and of the surface's light atoms that it engages. A small imaginary one counts as real, and any under 50 cm⁻¹ is raised to that. Every site is taken to cover 0.2 nm², to match the calculated one, to ignore its neighbours and to trap each molecule that strikes it while it's empty. Desorption follows from that by detailed balance. “At once” marks a constant over kT/h, about 10¹³ s⁻¹, where this theory fails and no spread is given. A reaction's rate is how fast an unreacted site is converted for good, if that were its only reaction. A layer's group that leaves as a molecule counts as lost only once it's in the gas. The rate includes the wait for a molecule, so it can't exceed the collisions, and methods that all reach that limit may still differ on the barrier. Tunnelling, other conformers and a weakly bound molecule's free gliding are left out, so the spread isn't the whole error. These are single steps on an ideal face, and not rates of growth.", "celsius": [150, 250, 350, 450], "gas_pressure_Pa": 10, "log10_collisions_with_a_site_per_second": [5.3, 5.2, 5.2, 5.1], "the_whole_molecule": {"vibrations": "calculated", "entropy_of_adsorption_J_per_mol_K_at_250_C_and_1_bar": -66, "desorption": {"log10_prefactor_per_second_at_250_C": 12.5, "arrhenius_activation_energy_eV_at_250_C": {"optB88-vdW": 0.01}, "log10_rate_constant_per_second": {"r²SCAN+rVV10": [12.8, 12.8, 12.7, 12.6], "rev-vdW-DF2": [12.7, 12.7, 12.6, 12.6], "optB88-vdW": [12.3, 12.4, 12.4, 12.4], "spread": [0.5, 0.4, 0.3, 0.2]}}, "log10_share_of_sites_taken_if_it_did_not_react": {"r²SCAN+rVV10": [-7.6, -7.5, -7.5, -7.5], "rev-vdW-DF2": [-7.4, -7.5, -7.4, -7.4], "optB88-vdW": [-7.1, -7.2, -7.2, -7.2], "spread": [0.5, 0.3, 0.3, 0.3]}}, "reactions": [{"equation": "C₂H₅O* + H₂ → EtOH + H*", "vibrations": "calculated", "over_its_transition_state_from_the_bound_molecule": {"log10_prefactor_per_second_at_250_C": 10.7, "arrhenius_activation_energy_eV_at_250_C": {"r²SCAN+rVV10": 0.29, "rev-vdW-DF2": 0.36, "optB88-vdW": 0.4}, "log10_rate_constant_per_second": {"rev-vdW-DF2": [6.3, 7.7, 8.1], "optB88-vdW": [5.9, 6.8, 7.4]}}, "log10_reverse_rate_constant_per_second": {"rev-vdW-DF2": [3.5, 5.1, 6.3, 7.1], "optB88-vdW": [6.2]}, "desorption_of_its_by_product": {"log10_prefactor_per_second_at_250_C": 15.8, "arrhenius_activation_energy_eV_at_250_C": {"r²SCAN+rVV10": 0.59, "rev-vdW-DF2": 0.49, "optB88-vdW": 0.61}, "log10_rate_constant_per_second": {"r²SCAN+rVV10": [10.1, 11.0, 11.6], "rev-vdW-DF2": [9.9, 11.1, 11.8, 12.3], "optB88-vdW": [8.5, 9.9, 10.8, 11.5]}}, "log10_chance_that_a_colliding_molecule_reacts_before_it_leaves": {"rev-vdW-DF2": [-6.4, -5.5], "optB88-vdW": [-6.4, -4.5]}, "log10_rate_per_site_per_second": {"rev-vdW-DF2": [-1.1, 0.7], "optB88-vdW": [-0.4, 0.2, 0.6]}}]}, "notes_on_the_results": {"doubts": ["The layer is crowded, in that its weakest molecule gains up to 0.3 eV less than a lone one in r²SCAN+rVV10. Any one molecule's loss can relieve that, so a fast loss may only thin the layer."]}, "run_times": ["r²SCAN+rVV10 relaxation, with the learned potential PET-MAD choosing the steps, 9 runs (149 to 158 atoms): 251 to 2,331 s each on 16 vCPUs (AMD EPYC, Intel Xeon).", "r²SCAN+rVV10 single point, with a search for lower electronic states, 14 runs (149 to 158 atoms): 1,999 to 7,830 s each on 16 vCPUs (AMD EPYC, Intel Xeon).", "r²SCAN+rVV10 relaxation of a molecule in the DFT code, with the learned potential PET-MAD choosing the steps, 3 runs (2 to 9 atoms): 11 to 23 s each on 8 vCPUs (AMD EPYC).", "r²SCAN+rVV10 single point of a molecule in the DFT code, with a search for lower electronic states, 3 runs (2 to 9 atoms): 14 to 23 s each on 8 vCPUs (AMD EPYC).", "search for the step's paths with the learned potential PET-MAD and D3(BJ) (158 atoms): 6,531 s on 32 vCPUs (AMD EPYC).", "r²SCAN+rVV10 search for saddles and their ends in the DFT code, with the learned potential PET-MAD choosing the steps, 6 runs (158 atoms): 8,010 to 24,093 s each on 16 vCPUs (Intel Xeon).", "a run of the DFT code that needed more memory, 4 runs (149 to 158 atoms): 885 to 2,801 s each on 16 vCPUs (AMD EPYC, Intel Xeon).", "r²SCAN+rVV10 single point, with a search for lower electronic states, 4 runs (149 to 158 atoms): 1,146 to 2,062 s each on 32 vCPUs (AMD EPYC, Intel Xeon).", "anneals by molecular dynamics, and relaxations with a learned potential, and not DFT, 2 runs (149 atoms): 45 to 54 s each on one shared H100.", "rev-vdW-DF2 single point of a molecule in the DFT code, with a search for lower electronic states, 3 runs (2 to 9 atoms): 11 to 29 s each on 8 vCPUs (AMD EPYC, Intel Xeon).", "optB88-vdW single point of a molecule in the DFT code, with a search for lower electronic states, 3 runs (2 to 9 atoms): 9 to 29 s each on 8 vCPUs (AMD EPYC, Intel Xeon).", "RPBE single point of a molecule in the DFT code, with a search for lower electronic states, 3 runs (2 to 9 atoms): 6 to 17 s each on 8 vCPUs (AMD EPYC, Intel Xeon).", "rev-vdW-DF2 single point, with a search for lower electronic states, 2 runs (156 atoms): 1,091 to 1,151 s each on 16 vCPUs (AMD EPYC).", "optB88-vdW single point, with a search for lower electronic states, 2 runs (156 atoms): 1,007 to 3,531 s each on 16 vCPUs (AMD EPYC, Intel Xeon).", "RPBE single point, with a search for lower electronic states, 2 runs (156 atoms): 2,984 to 3,380 s each on 16 vCPUs (Intel Xeon).", "rev-vdW-DF2 single points on 4 structures in the DFT code, with a search for lower electronic states (158 atoms): 12,040 s on 16 vCPUs (Intel Xeon).", "optB88-vdW single points on 4 structures in the DFT code, with a search for lower electronic states (158 atoms): 13,599 s on 16 vCPUs (Intel Xeon).", "RPBE single points on 4 structures in the DFT code, with a search for lower electronic states (158 atoms): 10,454 s on 16 vCPUs (Intel Xeon).", "rev-vdW-DF2 single points on 6 structures in the DFT code, with a search for lower electronic states (158 atoms): 9,899 s on 16 vCPUs (Intel Xeon).", "optB88-vdW single points on 6 structures in the DFT code, with a search for lower electronic states (158 atoms): 18,966 s on 16 vCPUs (Intel Xeon).", "RPBE single points on 6 structures in the DFT code, with a search for lower electronic states (158 atoms): 9,690 s on 16 vCPUs (Intel Xeon).", "r²SCAN+rVV10 force constants by finite differences in the DFT code, 6 runs (149 to 158 atoms): 1,018 to 5,175 s each on 16 vCPUs (AMD EPYC, Intel Xeon).", "r²SCAN+rVV10 force constants by finite differences in the DFT code, 2 runs (2 to 9 atoms): 23 to 259 s each on 8 vCPUs (AMD EPYC, Intel Xeon)."]}